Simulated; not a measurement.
{"formula": "Ca3P2S8", "space_group": "P-3m1", "property": "band gap under pressure", "method": {"name": "r²SCAN, from cells of slightly less and more volume with the shape and atoms relaxed, at 0 K", "program": "dft", "known_error": "In our tests of r²SCAN on nine mostly stiff crystals without moments, the gap's dE/d ln V was on average 1.0 eV from the measured one and its dE/dP 7 meV per GPa, though a soft crystal's error per GPa can be many times that."}, "notes": ["The remaining notes are on the crystal's structure and ground state.", "The gap in r²SCAN is typically 20 to 30% too narrow, by our tests."], "caution": "Some of these results are doubtful; see the notes after them.", "structure": {"cell": {"a": 6.496, "c": 7.945}, "sites": [["Ca", "1a", 0, 0, 0], ["Ca", "2d", "1/3", "2/3", 0.3892], ["P", "2d", "1/3", "2/3", 0.7971], ["S", "2d", "1/3", "2/3", 0.0472], ["S", "6i", 0.1672, 0.8328, 0.6949]], "relaxed_in": "r²SCAN", "starting_structure": "a guess, made by putting other elements into another crystal's structure, and relaxing or resizing it with learned potentials"}, "values": {"gap_slope_with_pressure_meV_per_GPa": -73.4, "gap_slope_with_log_volume_eV": 3.16, "least_direct_gap_slope_with_log_volume_eV": 3.15, "hydrostatic_bulk_modulus_GPa": 43.1}, "ground_state": {"method": "r²SCAN", "program": "dft", "energy_above_hull_meV_per_atom": 125, "band_gap_eV": 1.75, "magnetic_order": "none"}, "notes_on_the_results": {"notes": ["With 2% less and more volume (steps of 0.02 in ln V), and the shape and atoms relaxed, the pressure changes by +0.91 and −0.82 GPa, which is a bulk modulus of 43.1 GPa. Each 1% of volume changes a by 0.41% and c by 0.19%.", "The r²SCAN gap changes by −65 meV when squeezed and by +62 meV when stretched, so dE/d ln V is 3.16 eV and dE/dP is −73.4 meV per GPa.", "The least direct gap changes by −65 meV when squeezed and by +61 meV when stretched, so its dE/d ln V is 3.15 eV and its dE/dP is −73.2 meV per GPa.", "A small strain leads to a lower energy, so the structure may be unstable, and these results are for it with its symmetry kept."]}, "run_times": {"this_property": ["r²SCAN relaxation in a fixed cell, 5 runs (13 atoms, 144 k-points): from 5 s (4 steps) to 12 s (6 steps) on 16 vCPUs, summing to 37 s.", "r²SCAN single point with band energies, 3 runs (13 atoms, 36 k-points, bands at 35 k-points): 13 to 24 s each on 4 vCPUs (Intel Xeon), summing to 61 s.", "Together these used 14 vCPU-minutes."]}}